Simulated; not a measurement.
{"formula": "PaP", "space_group": "Fm-3m", "property": "Bader charges", "method": {"name": "r²SCAN, with Bader's analysis of the density", "program": "our DFT code", "known_error": "In our tests on over 100 crystals, our DFT code's and VASP's mean charges of an element differed by 0.01 e in the median, and by about 0.3 e at most, in perchlorates, where our DFT code's match a calculation with all the electrons."}, "notes": ["A Bader charge is not an oxidation state: in a salt it's usually smaller, and in an alloy it also counts how the atoms share the space.", "Our own script averages the atoms' charges, and gives any maximum of the density on a bond between two like atoms of a non-metal or metalloid to those atoms.", "Electrons between the atoms, as in an electride, count as an atom's unless the density has a maximum there.", "The values leave out spin–orbit coupling.", "The remaining notes are on the crystal's structure and ground state.", "Few compounds of Pa have been made, so a missing competing phase is likelier than usual.", "DFT can miss strong correlation in the 5f bands of protactinium, so the real states at the Fermi level may be quite different."], "structure": {"cell": {"a": 5.617}, "sites": [["Pa", "4a", 0, 0, 0], ["P", "4b", 0.5, 0.5, 0.5]], "relaxed_in": "r²SCAN", "starting_structure": "a calculated one, made by putting other elements into a structure from the Materials Project or the Crystallography Open Database and relaxing it with the learned potential PET-OMat"}, "values": {"mean_charges_e": {"Pa": 1.76, "P": -1.76}, "mean_basin_volumes_Å3": {"Pa": 20.8, "P": 23.5}}, "ground_state": {"method": "r²SCAN", "program": "our DFT code", "energy_above_hull_meV_per_atom": 0, "magnetic_order": "none"}, "run_times": {"this_property": ["Our DFT code, r²SCAN single point with Bader charges (2 atoms, 17×17×17 k-mesh): 9 s on 4 vCPUs (Intel Xeon)."]}}